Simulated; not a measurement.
{"formula": "MgCr2F12", "space_group": "P-1", "property": "magnetic ordering temperature, exchange couplings and magnons", "method": {"name": "r²SCAN+U+rVV10 (U = 1 eV on Cr) fit to collinear orders' energies, with a classical Monte Carlo", "program": "The DFT code and UppASD 6.0.2", "known_error": "On oxides and fluorides with a U it was mostly too low, and came within a quarter of the measured ordering temperature for 7 of 9 in our first test but only 1 of 11 in a second, where it gave 0.1 to 2 times the measured one, and it was far too high for a ferromagnetic iodide."}, "notes": ["These values belong to the calculated collinear order, which may well not be the real one, and another order would have others.", "The couplings are from the energies of collinear orders, with the relaxed crystal held. 23 runs were made, in cells of up to 30 atoms. The k-meshes have 48 to 108 points.", "The Curie–Weiss temperature is much rougher than an ordering temperature, and can have the wrong sign where couplings compete.", "A coupling's neighbours are the number of such pairs that an atom of its first site has, on average.", "With the same couplings, quantum spins S would have mean-field and Curie–Weiss temperatures (S + 1)/S times as large as these classical ones.", "With a U the couplings and magnons may still be too strong. Classical spins order too low, which can hide that in the temperature.", "The remaining notes are on the crystal's structure and ground state.", "In our tests on five chlorides and bromides, the gap in r²SCAN with a U was up to 1.5 eV too narrow. We have tested no fluoride, whose gap may be several eV too narrow.", "r²SCAN+U+rVV10 can choose the wrong magnetic order, or give one to a crystal that really has none."], "caution": "The crystal's structure or ground state is in some doubt; see the notes after the results.", "values": {"curie_temperature_K": 4.1, "mean_field_temperature_K": 7.6, "curie_weiss_temperature_K": 7.6, "model_keeps_the_order": true, "magnon_bandwidth_meV": 6.7, "spin_wave_stiffness_meV_Å2": 7.5, "exchange_stiffness_pJ_per_m": 0.03, "mean_spins_with_what_they_induce_μB": {"Cr": 1.0}, "chief_couplings": [{"pair": "Cr–Cr", "distance_Å": 4.78, "neighbours": 2, "J_meV": 0.19}, {"pair": "Cr–Cr", "distance_Å": 4.82, "neighbours": 2, "J_meV": 0.14}, {"pair": "Cr–Cr", "distance_Å": 4.83, "neighbours": 2, "J_meV": -0.07}, {"pair": "Cr–Cr", "distance_Å": 4.95, "neighbours": 1, "J_meV": 0.82}, {"pair": "Cr–Cr", "distance_Å": 5.04, "neighbours": 1, "J_meV": 0.46}, {"pair": "Cr–Cr", "distance_Å": 5.07, "neighbours": 1, "J_meV": 0.02}, {"pair": "Cr–Cr", "distance_Å": 5.36, "neighbours": 1, "J_meV": 0.03}, {"pair": "Cr–Cr", "distance_Å": 5.38, "neighbours": 1, "J_meV": 0.08}, {"pair": "Cr–Cr", "distance_Å": 5.42, "neighbours": 1, "J_meV": 0.01}, {"pair": "Cr–Cr", "distance_Å": 6.87, "neighbours": 1, "J_meV": 0.01}, {"pair": "Cr–Cr", "distance_Å": 7.22, "neighbours": 1, "J_meV": 0.0}]}, "structure": {"cell": {"a": 4.777, "b": 4.816, "c": 8.798, "alpha": 89.82, "beta": 90.69, "gamma": 119.48}, "sites": [["Mg", "1a", 0, 0, 0], ["Cr", "2i", 0.3391, 0.6636, 0.2623], ["F", "2i", 0.0365, 0.6639, 0.361], ["F", "2i", 0.0452, 0.3469, 0.1343], ["F", "2i", 0.3133, 0.9494, 0.1316], ["F", "2i", 0.356, 0.3095, 0.8711], ["F", "2i", 0.3639, 0.0399, 0.6287], ["F", "2i", 0.3723, 0.3742, 0.3589]], "relaxed_in": "r²SCAN+U+rVV10 (U = 1 eV on Cr)", "starting_structure": "a calculated one from the Alexandria database"}, "ground_state": {"method": "r²SCAN+U+rVV10", "program": "dft", "energy_above_hull_meV_per_atom": 0, "magnetic_order": "ferromagnetic", "kind_of_order_is_decided_in_this_method": false}, "notes_on_the_results": {"notes": ["They are fitted to E = −Σ J e·e over pairs of unit vectors, so a positive J favours parallel spins. There are 12 couplings, out to 8.8 Å, which take in those of longer bonds. Of the couplings, 1 is too small to tell from none, and taken as none. The fit has no separate term for 19 bonds within that reach, the shortest at 6.97 Å, so their couplings are either missing or taken in by others. The fit misses the energies by 0.00 meV per spin, where those energies span 1.6 meV per spin.", "All of one atom's couplings add up to: Cr +1.96 meV.", "In the model this order is stable against every small turn, so no spiral, canting or other order lies lower.", "The magnons are from linear spin-wave theory without anisotropy. Their stiffness is the geometric mean of three principal values that run from 2.6 to 18 meV Å².", "The remaining notes are on the crystal's structure and ground state.", "The magnetic order is undecided, since the lowest states are too close to rank with confidence."]}, "run_times": {"this_property": ["r²SCAN+U+rVV10 single point, 23 runs (spin-polarised): from 14 s (15 atoms, 108 k-points) to 25 s (30 atoms, 60 k-points) on 16 vCPUs (AMD EPYC), summing to 7.3 min.", "UppASD, classical Heisenberg Monte Carlo temperature scan with the model's ground state and spin waves (2 spins and 14 couplings per cell, supercells of some thousands of spins): 29 s on 16 vCPUs (AMD EPYC).", "Together these used 2.1 vCPU-hours."]}}